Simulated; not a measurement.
{"material": "amorphous Ge₂₄Si₁₆Sb₁₅Te₄₅", "family": "selector and phase-change alloys", "design": {"base": "Te", "second": "Ge", "second_percent": 24, "third": "Si", "third_percent": 16, "fourth": "Sb", "fourth_percent": 15}, "nominal_atomic_percent": {"Ge": 24.0, "Sb": 15.0, "Si": 16.0, "Te": 45.0}, "method": "One cell of this glass, which learned potentials quenched from the melt and DFT then relaxed. One cell's values scatter about the glass's. The melts were cooled under a load, which was chosen to bring six trial glasses near their measured densities. So fast a quench leaves more disorder than a real glass has, and the composition may really crystallise or unmix. VASP then calculated the cells in r²SCAN+rVV10 at one k-point, without spin. A learned potential proposes how the ions follow a strain or a field, and directions in which it slides are pinned. That can leave one cell's modulus a fifth too high. The moduli are Voigt's averages, an upper bound. Neighbours are counted within 0.4 Å of the sum of their covalent radii but not across four-membered rings, and their means are over the atoms. The mean bond length averages each kind of bond's median. The formation energy is from the elements' crystals and molecules, with no correction. The electrons' responses are plain r²SCAN's. The spectrum is of independent electrons on a finer mesh, with the empty bands raised by HSE06's shift. Tauc's line is fitted where α is 100,000 to 400,000 per cm. The index is at 1550 nm, from that spectrum alone. The index leaves out the defects' absorption, below the Tauc gap or under 0.25 eV in r²SCAN. A nearly gapless cell's index can be a fifth from the others'.", "check_against_measurements": {"summary": "Against measurements on chalcogenide films and glasses, this method's mean error, and its root-mean-square error in a change, were: density 3% low and 4% (32 cases, and 1 with no value); Young's modulus 14% low and 20% (32 cases); index 7% high and 11% (18 cases); dielectric constant κ 4% high and 24% (8 cases, and 2 with no value); Tauc gap 22% low and 29% (27 cases). Over amorphous materials of all sorts, they were 1% high and 2% for 50 bond lengths, and 1% high and 13% for 53 coordination numbers. Between like materials the Tauc gap did no better than predicting no change. There were too few cases to judge dielectric constant κ. No formation energy or thermal conductivity was compared.", "properties": {"density": {"bar": "met", "least_change_taken_as_resolved": "10%"}, "Young's modulus": {"bar": "missed, with an error in a change of 20%, against a bar of 13% and 44% for predicting no change", "least_change_taken_as_resolved": "22%"}, "refractive index": {"bar": "missed, with an error in a change of 11%, against a bar of 3.5% and 22% for predicting no change", "least_change_taken_as_resolved": "13%"}, "mean bond length": {"bar": "missed, with an error in a change of 2.7% among films, against a bar of 2% and 22% for predicting no change", "least_change_taken_as_resolved": "4%"}, "mean coordination number": {"bar": "missed, with an error in a change of 13% (15% among films), against a bar of 10% and 69% for predicting no change", "least_change_taken_as_resolved": "17%"}}, "failed": {"Tauc gap, between like materials": "an error in a change of 29%, against a bar of 9% and 24% for predicting no change"}}, "atoms_in_the_cell": {"Ge": 24, "Sb": 14, "Si": 16, "Te": 44}, "density_g_per_cm3": 5.048, "youngs_modulus_gpa": 25.201, "mean_coordination": 3.041, "mean_bond_length_angstrom": 2.635, "formation_energy_ev_per_atom": 0.071, "static_dielectric_constant": 23.49, "refractive_index": 4.252, "tauc_gap_ev": 0.572, "bulk_modulus_gpa": 19.765, "shear_modulus_gpa": 9.787, "electronic_dielectric_constant": 14.491, "hse06_gap_between_levels_at_gamma_ev": 0.616, "failures": [], "structure_from_the_learned_potential": {"cubic_cell_side_angstrom": 14.644, "positions_angstrom": {"Ge": [[14.209, 7.634, 0.408], [13.092, 12.053, 5.356], [5.859, 7.733, 13.588], [14.169, 14.03, 8.796], [13.15, 4.456, 1.469], [11.736, 6.593, 4.131], [7.919, 2.951, 6.501], [10.517, 10.811, 8.411], [13.168, 14.196, 4.143], [6.571, 7.564, 2.919], [2.705, 2.932, 2.607], [5.009, 6.01, 6.52], [0.143, 12.36, 7.077], [10.845, 5.584, 7.32], [5.619, 14.319, 0.689], [2.223, 1.045, 4.037], [4.759, 7.826, 1.231], [11.006, 7.766, 2.122], [8.639, 8.257, 1.615], [12.68, 10.089, 9.466], [6.321, 1.262, 3.49], [3.102, 7.406, 10.053], [1.35, 1.196, 13.755], [1.166, 11.883, 1.887]], "Sb": [[0.931, 3.417, 0.647], [2.874, 5.245, 14.292], [7.585, 5.342, 9.592], [8.552, 12.201, 9.67], [6.873, 12.068, 7.302], [14.084, 5.274, 3.877], [10.543, 11.991, 2.411], [8.064, 10.91, 1.464], [8.485, 6.969, 13.902], [11.913, 6.372, 0.028], [14.365, 6.768, 8.121], [4.705, 10.095, 12.878], [7.705, 4.132, 12.232], [7.526, 9.59, 10.315]], "Si": [[14.432, 13.323, 11.066], [10.946, 12.077, 6.429], [2.86, 6.522, 1.927], [8.693, 11.548, 13.655], [0.963, 6.73, 13.315], [10.586, 14.374, 6.753], [13.35, 9.915, 4.284], [0.672, 7.216, 2.519], [3.42, 5.02, 3.622], [9.982, 2.948, 14.444], [8.878, 0.9, 14.061], [12.091, 9.888, 2.288], [2.648, 13.537, 3.05], [3.34, 14.583, 7.355], [2.993, 0.272, 10.559], [6.478, 8.024, 6.972]], "Te": [[5.216, 13.336, 3.268], [9.598, 3.534, 8.55], [12.205, 8.393, 6.007], [9.169, 11.289, 4.846], [13.232, 4.326, 7.46], [4.106, 1.7, 5.751], [5.144, 9.791, 8.311], [5.821, 9.217, 4.782], [5.653, 3.86, 8.101], [5.073, 14.311, 9.17], [2.196, 12.638, 11.264], [2.612, 13.769, 0.312], [10.319, 13.535, 13.356], [4.106, 10.342, 0.968], [0.434, 10.186, 8.4], [11.921, 0.67, 8.725], [6.006, 5.115, 4.094], [2.394, 5.569, 5.867], [10.911, 0.81, 4.522], [1.448, 1.204, 8.649], [12.823, 11.529, 11.642], [14.341, 4.939, 12.011], [8.199, 0.299, 7.384], [13.863, 13.847, 1.717], [13.59, 10.142, 0.26], [7.049, 1.316, 12.393], [11.908, 2.194, 1.23], [9.718, 9.578, 12.446], [1.672, 8.68, 11.954], [0.001, 1.399, 5.287], [1.128, 9.269, 3.973], [8.2, 0.097, 1.719], [10.532, 3.785, 12.146], [1.528, 5.17, 9.869], [2.595, 12.525, 6.099], [5.017, 6.187, 11.594], [3.265, 2.12, 12.193], [13.748, 0.661, 12.455], [9.902, 4.956, 4.856], [8.485, 4.502, 1.094], [6.502, 12.34, 12.652], [12.557, 7.586, 10.167], [4.965, 2.39, 1.359], [9.114, 8.584, 8.135]]}}, "structure_relaxed_by_dft": {"cubic_cell_side_angstrom": 14.626, "positions_angstrom": {"Ge": [[14.264, 7.604, 0.445], [13.143, 12.017, 5.274], [5.717, 7.827, 13.622], [14.054, 14.037, 8.63], [13.266, 4.376, 1.423], [11.679, 6.498, 4.117], [7.821, 3.05, 6.596], [10.444, 10.941, 8.287], [13.352, 14.144, 4.009], [6.528, 7.556, 2.974], [2.844, 2.838, 2.539], [4.889, 6.084, 6.58], [0.158, 12.304, 7.038], [10.814, 5.483, 7.471], [5.716, 14.16, 0.861], [2.434, 0.971, 4.028], [4.698, 7.796, 1.318], [10.973, 7.706, 2.095], [8.599, 8.263, 1.625], [12.582, 10.148, 9.398], [6.479, 1.31, 3.551], [3.105, 7.397, 10.056], [1.027, 0.908, 13.583], [1.455, 11.781, 1.909]], "Sb": [[1.001, 3.255, 0.565], [2.88, 5.193, 14.304], [7.553, 5.326, 9.702], [8.507, 12.313, 9.589], [6.662, 12.227, 7.357], [14.009, 5.171, 3.866], [10.653, 11.979, 2.326], [8.137, 10.951, 1.409], [8.34, 7.084, 13.854], [11.989, 6.34, 0.033], [14.306, 6.715, 8.097], [4.533, 10.228, 13.109], [7.552, 4.102, 12.34], [7.513, 9.679, 10.258]], "Si": [[14.088, 13.528, 10.96], [10.938, 12.079, 6.241], [2.827, 6.433, 1.957], [8.758, 11.554, 13.575], [1.0, 6.709, 13.307], [10.546, 14.375, 6.454], [13.33, 9.851, 4.245], [0.673, 7.148, 2.582], [3.438, 4.923, 3.634], [9.966, 2.96, 14.462], [8.848, 0.909, 14.074], [12.125, 9.822, 2.22], [2.911, 13.452, 3.044], [3.318, 14.535, 7.478], [2.885, 0.459, 10.629], [6.455, 8.115, 6.975]], "Te": [[5.461, 13.303, 3.494], [9.484, 3.411, 8.659], [12.176, 8.324, 5.97], [9.267, 11.127, 4.653], [13.165, 4.192, 7.72], [4.252, 1.591, 5.842], [5.108, 9.838, 8.393], [5.811, 9.31, 4.787], [5.562, 3.953, 8.227], [4.992, 14.223, 9.344], [1.847, 12.925, 11.5], [2.966, 13.632, 0.404], [10.331, 13.594, 13.221], [4.3, 10.389, 1.287], [0.405, 10.156, 8.45], [11.669, 0.509, 8.614], [6.003, 5.144, 4.203], [2.329, 5.279, 5.856], [11.157, 0.913, 4.324], [1.382, 1.257, 8.651], [12.73, 11.521, 11.641], [14.242, 4.997, 12.0], [8.059, 0.242, 6.526], [14.122, 13.809, 1.609], [13.666, 10.112, 0.242], [6.981, 1.275, 12.406], [12.008, 2.127, 1.047], [9.757, 9.488, 12.461], [1.661, 8.675, 11.926], [0.153, 1.376, 5.166], [1.131, 9.175, 4.049], [8.42, 0.198, 1.845], [10.381, 3.883, 12.154], [1.482, 5.167, 9.932], [2.633, 12.452, 6.177], [5.016, 6.251, 11.602], [3.049, 2.259, 12.317], [13.325, 1.048, 11.95], [9.846, 4.893, 4.971], [8.606, 4.534, 1.243], [6.511, 12.191, 12.531], [12.438, 7.623, 10.07], [5.133, 2.311, 1.3], [9.046, 8.681, 7.984]]}}, "run_times": ["melt and quench on a learned NEP in LAMMPS, and an anneal on PET-MAD-S 1.6, 6 runs (98 to 102 atoms): 687 to 723 s each on 4 vCPUs (Intel Xeon).", "r²SCAN+rVV10 relaxation in VASP, 6 runs (98 to 102 atoms): 450 to 1,267 s each on 16 vCPUs (AMD EPYC, Intel Xeon).", "r²SCAN response to a field in VASP, 4 runs (98 to 102 atoms): 1,453 to 3,484 s each on 16 vCPUs (AMD EPYC, Intel Xeon).", "r²SCAN+rVV10 force constants in VASP, 4 runs (98 to 102 atoms): 377 to 644 s each on 16 vCPUs (AMD EPYC, Intel Xeon).", "r²SCAN+rVV10 elastic constants in VASP, 6 runs (98 to 102 atoms): 763 to 1,511 s each on 16 vCPUs (AMD EPYC, Intel Xeon).", "HSE06 levels in VASP, 4 runs (98 to 102 atoms): 173 to 292 s each on 16 vCPUs (AMD EPYC).", "r²SCAN optical spectrum in VASP, 4 runs (98 to 102 atoms): 428 to 590 s each on 16 vCPUs (AMD EPYC, Intel Xeon)."]}